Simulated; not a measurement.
{"formula": "Ca2ZnBi2", "space_group": "Ibam", "property": "relaxed structure and formation energy", "method": {"name": "r²SCAN+rVV10", "program": "dft"}, "notes": ["A learned potential took the relaxation's first steps, and DFT finished it. No distortion of lower symmetry was looked for, except any that an order of spins or orbitals brings, so the crystal may be unstable against one.", "The values with spin–orbit coupling rest on a further run, with no atom moved. All the others leave it out. In our tests on four compounds of Pb, formation energies lay 0.12 eV per atom below measured enthalpies on average without the coupling, and 0.03 below with it.", "The hull is built from a list of measured and predicted phases of these elements, in the same method. Most of those were relaxed by a learned potential and then loosely by DFT, which in a few left the potential's cell as it was.", "Without spin–orbit coupling, which lowers free atoms of Tl, Pb, Bi and Po, the cohesive energy is too high.", "The states at the Fermi level are averaged over about 0.1 eV.", "The formation energy is relative to fcc Ca, hcp Zn and rhombohedral Bi."], "values": {"formation_energy_eV_per_atom": -0.774, "energy_above_hull_meV_per_atom": 21, "cohesive_energy_eV_per_atom": 3.01, "band_gap_eV": 0.0, "states_at_fermi_level_per_eV_per_atom": 0.07, "unenhanced_sommerfeld_coefficient_mJ_per_K2_per_mol_of_atoms": 0.16, "density_g_per_cm3": 6.35, "volume_Å3_per_atom": 29.46, "magnetic_order": "none", "formation_energy_with_spin_orbit_eV_per_atom": -0.753, "band_gap_with_spin_orbit_eV": 0.0, "states_at_fermi_level_with_spin_orbit_per_eV_per_atom": 0.1, "dimensions_of_bonding": 3, "is_polar": false, "nearest_neighbours_Å": {"Zn–Bi": 2.79, "Ca–Zn": 3.11}, "neighbours": {"Ca": "2 Zn at 3.11 Å and 6 Bi at 3.22 to 3.51 Å", "Zn": "4 Bi at 2.79 Å, 4 Ca at 3.11 Å and 2 Zn at 3.30 Å", "Bi": "2 Zn at 2.79 Å (73° apart) and 6 Ca at 3.22 to 3.51 Å"}, "lowest_mixture_of_other_formulas": [{"formula": "Ca9Zn4Bi9", "space_group": "Pbam", "share_of_atoms": 0.973, "formation_energy_eV_per_atom": -0.812, "structure_is_from": "the Materials Project"}, {"formula": "Ca4Zn51", "space_group": "R-3", "share_of_atoms": 0.025, "formation_energy_eV_per_atom": -0.193, "structure_is_from": "the Materials Project"}, {"formula": "Bi", "share_of_atoms": 0.002}], "energy_above_that_mixture_meV_per_atom": 21}, "structure": {"cell": {"a": 6.747, "b": 13.212, "c": 6.609}, "sites": [["Ca", "8j", 0.2071, 0.3681, 0], ["Zn", "4a", 0, 0, 0.25], ["Bi", "8j", 0.2276, 0.1245, 0]], "relaxed_in": "r²SCAN+rVV10", "before_relaxation": {"source": "a guess, made by putting other elements into another crystal's structure, and relaxing or resizing it with learned potentials", "space_group": "Ibam", "cell": {"a": 6.768, "b": 13.283, "c": 6.636}, "sites": [["Ca", "8j", 0.2109, 0.3687, 0], ["Zn", "4a", 0, 0, 0.25], ["Bi", "8j", 0.2309, 0.1236, 0]]}}, "notes_on_the_results": {"notes": ["Another structure of this formula, one from OQMD in space group Cmc2_1, lies 13 meV per atom below the crystal. That structure has a formation energy of −0.787 eV per atom and 29.2 Å³ per atom, and is listed with 10 atoms in its primitive cell. On its own mesh of k-points, that structure's gap is 0.3 eV in r²SCAN+rVV10 (a full calculation, which looks between those k-points, may find it up to 1 eV narrower, or closed).", "The relaxed crystal is itself among the listed phases, one built by analogy with a form of Ba₂ZnBi₂.", "No moments survive from a start with parallel spins.", "It has no gap, as the valence and conduction bands overlap, by at least 0.40 eV.", "With spin–orbit coupling it has no gap, as the valence and conduction bands overlap by at least 0.93 eV. Without it there is none, as they overlap by at least 0.40 eV. The two overlaps come from different k-points, so a change in them needn't all be the coupling's."], "on_the_method": {"known_error": "On compounds with a large volume per atom in our tests, it missed measured formation enthalpies by 0.06 eV per atom and volumes by 1.7% on average. Its competing phases and elements may have used any of our builds. Put on one zero, their energies agreed within 0.13 meV per atom in nine of ten, but about one magnetic run in fifty ended in another state."}}, "run_times": {"relaxation_and_ground_state": ["The learned potential PET-MAD, first guess at the structure, which DFT may not use (10 atoms): 10 s on 4 vCPUs (Intel Xeon).", "r²SCAN+rVV10 single point, 2 runs (10 atoms): 11 s (32 k-points, spin-polarised) and 13 s (128 k-points, light settings) on 4 vCPUs (AMD EPYC).", "r²SCAN+rVV10 single point, 2 runs (10 atoms): 7 s (128 k-points, spin-polarised, light settings) and 10 s (320 k-points) on 16 vCPUs (AMD EPYC).", "r²SCAN+rVV10 relaxation (10 atoms, 128 k-points, 5 steps): 12 s on 16 vCPUs (AMD EPYC).", "r²SCAN+rVV10 single point with band energies, 2 runs (10 atoms, 147 k-points): 12 s (bands at 141 k-points) and 34 s (bands at 408 k-points) on 16 vCPUs (AMD EPYC).", "r²SCAN+rVV10 single point with band energies (10 atoms, 147 k-points, bands at 8 k-points): 14 s on 4 vCPUs (AMD EPYC).", "r²SCAN+rVV10 single point with density of states (10 atoms, 75 k-points, 600-point k-mesh for the density of states): 10 s on 16 vCPUs (AMD EPYC).", "r²SCAN+rVV10+SOC single point with density of states (10 atoms, 75 k-points, 600-point k-mesh for the density of states): 34 s on 16 vCPUs (Intel Xeon).", "r²SCAN+rVV10+SOC single point with band energies (10 atoms, 75 k-points, bands at 11 k-points): 12 s on 16 vCPUs (AMD EPYC).", "Together these used 38 vCPU-minutes."]}}